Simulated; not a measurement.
{"formula": "Hf6CrSn2", "space_group": "P-62m", "property": "magnetic ground state among collinear orders", "method": {"name": "r²SCAN", "program": "dft", "known_error": "On metals of V to Ni other than oxides and halides in our tests, it told rightly whether a magnet has a net moment or is an antiferromagnet in 82 of 96, made strong magnets' net moments 14% too large on average, and gave moments to 13 of 22 that have no magnetic order. Its competing phases and elements may have used any of our builds. Put on one zero, their energies agreed within 0.13 meV per atom in nine of ten, but about one magnetic run in fifty ended in another state."}, "notes": ["The moments are spins alone, and a site's is that within a sphere whose radius is about 0.4 of its atom's shortest bond.", "A label such as Hf1 counts that element's sites, in the structure's order.", "The values with spin–orbit coupling rest on a further run, with no atom moved and the spins started along c. All the others leave it out.", "r²SCAN puts the magnetic metals Cr, Fe and Co too low in energy beside many of their compounds, so one that has been made can seem unstable, most of all where that element is among its competing phases.", "Plain r²SCAN's moments in the antiferromagnetic metals that we tested were about right where the measured ones are large, but 1 to 2 μB too high where those are about 2 μB or less. Plain r²SCAN also gives moments, small or large, to many metals that have no magnetic order."], "caution": "Some of these results are doubtful; see the notes after them.", "values": {"magnetic_order": "antiferromagnetic", "kind_of_order_is_decided_in_this_method": true, "net_moment_μB_per_formula_unit": 0.0, "site_moments_μB": {"Hf1": [0.32, -0.32, 0.23, -0.23], "Cr": [2.36, -2.36]}, "with_spin_orbit": {"sizes_of_spin_moments_μB": {"Hf": {"from": 0.0, "to": 0.31}, "Cr": 2.37}}, "without_it_on_the_same_k_points": {"sizes_of_spin_moments_μB": {"Hf": {"from": 0.0, "to": 0.32}, "Cr": 2.38}}, "list_of_orders": [{"order": "the ground state's order (spins opposed in all of the Cr–Cr pairs at 3.54 Å and 2/3 at 7.89 Å)", "energy_meV_per_magnetic_atom": -152}, {"order": "spins opposed in half of the Cr–Cr pairs at 3.54 Å and 2/3 at 7.89 Å", "energy_meV_per_magnetic_atom": -108}, {"order": "spins opposed in all of the Cr–Cr pairs at 3.54 Å and none at 7.89 Å", "energy_meV_per_magnetic_atom": -85}, {"order": "spins opposed in none of the Cr–Cr pairs at 3.54 Å and 2/3 at 7.89 Å", "energy_meV_per_magnetic_atom": -18.5}, {"order": "parallel spins", "energy_meV_per_magnetic_atom": 0}]}, "structure": {"cell": {"a": 7.89, "c": 3.536}, "sites": [["Hf", "3f", 0.3837, 0, 0], ["Hf", "3g", 0.749, 0, 0.5], ["Cr", "1a", 0, 0, 0], ["Sn", "2d", "1/3", "2/3", 0.5]], "relaxed_in": "r²SCAN", "starting_structure": "a calculated one from the Alexandria database"}, "ground_state": {"method": "r²SCAN", "program": "dft", "energy_above_hull_meV_per_atom": 18}, "notes_on_the_results": {"notes": ["By their coarse meshes of k-points, the list's energies can be several meV off.", "Spins are opposed in all of the Cr–Cr pairs at 3.54 Å. The spins form alternating (101) layers, 3.1 Å apart.", "This is the lowest state found from 16 collinear starts. The list's distances and energies, per Cr, are from rougher runs with fewer k-points, on one structure close to the final one. With the two compared states relaxed and with the full k-points, this state lies 73 meV per Cr below parallel spins.", "By our own fit to the orders' energies, the couplings compete. So a non-collinear order, which this search leaves out, is likely to be lower.", "In its magnetic order, a distortion shifts atoms by up to 0.01 Å, which is averaged out in the structure that is given."]}}